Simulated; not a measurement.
{"formula": "ZnInGaO4", "space_group": "R3m", "property": "point defect", "of": {"defect": "interstitial Au"}, "method": {"name": "HSE06 supercell at one k-point, with the atoms relaxed from where r²SCAN left them after a search in PBEsol, and corrected for its size, with r²SCAN's changes of energy in a larger supercell of 175 atoms", "program": "VASP 6.6.1, with our DFT code for the band gap and the permittivities, and pydefect 0.10.1 for the correction", "known_error": "Twelve levels of V to Ni in five semiconductors, none an oxide or halide, lay 0.2 eV too near the valence band on average and up to 0.75; those tests had no larger supercell, no relaxation in the hybrid and no 4d or 5d guest. This method failed a later check on impurities of many sorts, though it would have passed without the cases in Ge. It missed 11 of 52 measured levels, and we allowed at most a fifth. With each missed one put at a band edge, it was off by 17% of the gap on average, and a guess of mid-gap by 24%. That leaves out 54 more, which it hadn't settled or hadn't been run for. Of the 33 in hosts other than Ge it missed 2, and was off by 9%, against that guess's 24%."}, "notes": ["Charges from +3 to +1 were calculated, in a supercell of 63 atoms whose images lie 9.9 Å apart. There, at one mean-value k-point, away from Γ, VASP relaxed 24 defect structures with PBEsol, and then, with r²SCAN, the best at each charge that the defect held. A relaxation stops, often at its first step in the second functional, once it is predicted to gain under 4 meV more in the first or 8 meV in the second, and that gain is counted. One that runs out of steps may have up to 50 meV left. The size correction (after Kumagai and Oba) uses a static permittivity of 9.4 to 13.0 by axis.", "No charge more positive than +3 was calculated, though it may reach one, so a level may be missing. Each charge's spin was chosen at a k-point that splits degenerate levels, and in PBEsol unless another came close there, so a higher one may be the true one. Only its likeliest places were calculated, so a lower one may have been missed. Only the nearest neighbours are listed, so longer bonds may be left out.", "Spin–orbit coupling is left out, though it is strong in the 5d shell of Au, so any level or spin that involves that shell is less sure.", "The remaining notes are on the crystal's structure and ground state.", "The gap of an oxide of Zn, Cd, In or tetravalent Sn in r²SCAN is often half the real one."], "caution": "Some of these results are doubtful; see the notes after them.", "values": {"host_band_gap_eV": 3.03, "stable_charges": [3, 1, 0], "further_charges_may_be_stable": true, "transition_levels": [{"charges": "+3/+1", "above_valence_band_eV": 0.83, "below_conduction_band_eV": 2.2}, {"charges": "+1/0", "above_valence_band_eV": 3.0, "below_conduction_band_eV": 0.03, "kind": "shallow donor"}]}, "structure": {"cell": {"a": 3.311, "c": 25.764}, "sites": [["Zn", "3a", 0, 0, 0], ["In", "3a", 0, 0, 0.2157], ["Ga", "3a", 0, 0, 0.4316], ["O", "3a", 0, 0, 0.0977], ["O", "3a", 0, 0, 0.3553], ["O", "3a", 0, 0, 0.5074], ["O", "3a", 0, 0, 0.9235]], "relaxed_in": "r²SCAN", "starting_structure": "a calculated one from the Materials Project"}, "ground_state": {"method": "r²SCAN", "program": "our DFT code", "energy_above_hull_meV_per_atom": 22, "magnetic_order": "none"}, "notes_on_the_results": {"notes": ["VASP then relaxed the perfect cell and three of the defect's structures in HSE06, on the same lattice. The perfect cell's atoms moved by up to 0.02 Å, which gained 0.02 eV, and the defect's structures were given the same moves beforehand. The valence-band top is the perfect cell's highest level, moved by r²SCAN's step from its k-point to the true top. The gap of 3.03 eV is HSE06's by our DFT code on r²SCAN's structure, plus the 0.02 eV by which relaxing widened it at the cell's k-point.", "With r²SCAN, VASP also relaxed the states that are stable or nearly so in a larger supercell, of 175 atoms whose images lie 12.8 Å apart, and corrected them likewise. That changed their energies by −0.17 eV at +3, −0.22 eV at +2 and −0.17 eV at +1. HSE06 wasn't run in that cell, and its energies at those charges are given the same changes.", "As the Fermi level rises through the gap, the defect's charge goes from +3 to +1, then 0. (+3/+1) lies 0.83 eV above the valence-band top and 2.20 eV below the conduction-band bottom. It takes more than one electron at once, but there the charge +2 lies 0.08 eV higher, so near that a negative U isn't shown. (+1/0) is shallow: no supercell had that charge, and a hydrogen-like model with a calculated band mass of 0.23 free-electron masses binds it by roughly 0.029 eV. No negative state was found to be stable in the gap.", "Counting from the valence-band top, the study from r²SCAN's energies, in HSE06's gap of 3.01 eV on r²SCAN's structure, has (+3/+2) at 0.63 eV; (+2/+1) at 1.00 eV; (+1/0) shallow, about 0.029 eV from the conduction-band bottom by a hydrogen-like model.", "At a charge of +3, it has 4 O at 1.96 to 2.03 Å, and one In atom has moved 1.2 Å away from it. At a charge of +1, it has 2 O at 2.01 Å.", "The defect's own relaxation in HSE06 gained 0.06 eV at +3, 0.05 eV at +2 and 0.03 eV at +1.", "The following capture's numbers are only for information, and aren't settled, since one of its two states isn't counted as stable. At a charge of +3 the defect can capture an electron from the conduction-band bottom, which frees 2.12 eV. The atoms then rearrange, by 59.2 amu^½ Å in mass-weighted distance, and give 1.75 eV to phonons, so the emission peaks at 0.37 eV. Of that relaxation, 0.25 eV is the correction for the cell's size, mostly for the ions' polarisation beyond it. The motion and its forces are only those within the cell. An atom moves by 1.5 Å or more, so that distance is too long if a like site lies nearer. By the forces that set off that motion, the phonons' mean energy is 49 meV, and so the Huang–Rhys factor is 36. That makes the band 0.69 eV wide at half its height in the cold, and 0.80 eV at 300 K. The two states' parabolas cross 0.02 eV up, which is the classical barrier to capture without light. Any error in HSE06's gap passes into these energies. This capture is at the level (+3/+2), 0.91 eV above the valence-band top and 2.12 eV below the conduction-band bottom. That isn't among the levels above, since the state at a charge of +2 misses being stable by 0.08 eV where it comes nearest. In that state, with one unpaired electron and 69% of the atoms' spin on one Au and one O, it has 3 O at 1.98 to 2.25 Å, and one Zn atom has moved 1.7 Å away from it.", "Where Au has a partly filled d or f shell, its levels are less sure, since its starting structures and spins come from semilocal functionals, and a hybrid too can misplace such a shell. No run was made at a charge of 0, so a deeper state there isn't ruled out. No run was made at a negative charge, since the search stops where PBEsol shows no level of the defect's own for more electrons, so such a state isn't ruled out. No search was made for a distortion that traps its electron on the host's atoms, and one so light is taken to stay free.", "A shallow level's depth isn't the hybrid's own, since the model takes its mass and permittivity from the study in r²SCAN. HSE06 often makes so wide a gap too narrow, by a few tenths of an eV or, in the widest, by over 2 eV, so levels may lie further from one edge or both than is given, and one just inside the true gap may be missed.", "The functionals r²SCAN, HSE06 and DD-RSH-CAM agree that this defect can turn positive (a donor level), but not on its charges: in r²SCAN it is stable at a charge of +3, +2, +1 and 0; in HSE06 and DD-RSH-CAM at +3, +1 and 0. A level counts here however deep it is, and needn't dope the crystal. Further charges may be stable in each. Of the levels that can be compared, (+3/+1) differs most: HSE06 and DD-RSH-CAM put it 27% and 40% of the way up their gaps, and differ by 13% of the gap. These results aren't independent: each hybrid starts from r²SCAN's structures and spins and tries no other charge, and r²SCAN takes HSE06's band edges.", "Across a series of dopants between the atoms in this crystal, r²SCAN, HSE06 and DD-RSH-CAM agree on the trend of the levels that all three give as values. Among 9 dopants, 10 pairs of those levels have the same charges and lie at least 5% of the gap apart in some functional, and all three put 10 of these pairs in the same order. That leaves out any level that one of them doesn't settle, on which they may agree less. On whether a dopant can turn positive, negative, both or neither anywhere in the gap, they agree for 8 of the 9 whose stable charges all three give."]}, "run_times": {"this_property": ["Our DFT code, r²SCAN single point (7 atoms, 121 k-points): 4 s on 4 vCPUs (AMD EPYC).", "Our DFT code, HSE06 single point with band energies (7 atoms, 121 k-points, bands at 3 k-points): 31 s on 16 vCPUs (AMD EPYC).", "Our DFT code, r²SCAN single point with band energies (7 atoms, 432 k-points, bands at 4 k-points): 5 s on 4 vCPUs (AMD EPYC).", "Our DFT code, r²SCAN DFPT Γ-point phonons, permittivity and Born charges with their ground state (7 atoms, 256 k-points, further k-points of its own for the field's response): 15 s on 16 vCPUs (AMD EPYC).", "pydefect, finite-size charge corrections, 35 runs: 2 to 5 s each on 4 vCPUs, summing to 78 s.", "Its runs, timed or not, include those on the perfect crystal, and the semilocal search for the defect's structures."]}}